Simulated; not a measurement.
{"material": "amorphous Ta₂O₅ on Ge₇Sn", "family": "amorphous insulators on silicon, germanium and other cubic channels", "design": {"channel": "Ge7Sn", "host": "Ta", "guest": null, "share": 0.5, "nitrogen": 0}, "what": "one periodic stack of amorphous Ta₂O₅ and Ge₇Sn(001), with two interfaces", "formula": "Sn12Ta36Ge76O106", "method": "A stack is periodic, with two abrupt interfaces on Ge₇Sn(001), and has no native oxide, interlayer, hydrogen or fixed charge. The insulator has just enough extra anions to take the electrons of the faces' cut bonds. The channel is an unstrained, ordered cell of eight atoms, and not a random alloy. The insulator was melted and quenched between the faces by the learned potential PET-MAD, with every mass set to 25 u, under restraints that keep the channel whole, its back bonds free of anions, the anions apart and the film unpolarised. Then r²SCAN relaxed it for up to about eight steps at one k-point, with the channel's inner planes held, and lined up the two sides by the potentials at their atoms. The insulator's edges are medians over 6 cells of the glass alone, which PET-MAD quenched and r²SCAN relaxed. They are from PBE0 with 1/ε∞ of exact exchange, in one snapshot of PET-MAD's zero-point and 300 K vibrations. The channel's edges are HSE06's at r²SCAN's lattice, with the valence edge raised as spin–orbit coupling raises r²SCAN's. The code is our DFT code, but for the channel's lattice and spin–orbit shift and the glass's ε∞, which are VASP's.", "check_against_measurements": {"summary": "This method failed its check, against internal photoemission from one group on 12 channels and photoemission from seven groups on silicon. Between channels, a change in the insulator's conduction edge over the channel's valence edge was 0.68 eV off (root mean square), where 0.5 was allowed and predicting no change gives 0.70. A change of insulator was 0.69 eV off for electrons, against 0.64, and 0.87 for holes, against 0.92. Without silica, both were about twice as far off as predicting no change. Against internal photoemission, the conduction edges of insulators other than silica lay 0.5 eV too low on silicon, on average, and 0.5 eV too high on germanium. Barriers for holes were 0.7 eV too high on average, and Al₂O₃'s and HfO₂'s on silicon 0.9 to 2.3 eV too high. Nine of the alloy channels weren't compared, SiGe among them. The channel's gap, which the barrier for electrons subtracts, is unchecked, as are the density, the permittivity and the bonds.", "properties": {}}, "caveats": ["The potential feels no long-range field, and it sets where the ions near the interface end up, and so the interface's dipole. Melting eight pairs again in r²SCAN moved their mean barriers by up to 0.7 eV, and the standard errors leave that out.", "A stack has a gap if r²SCAN gives it over 0.3 eV at its one k-point. The others are averaged in, and the mean is unsound if they are the majority.", "By our own rule, a cell is partly crystallised if its cations' strongest Bragg peak is over half a perfect crystal's. Glassy ones have 0.15 to 0.4 of it, and some lie between.", "The hybrid's gaps of these glasses can miss those of real films by about 2 eV either way. Silica's is 9.9 eV against a measured 8.9 (Afanas'ev and Stesmans, 2000)."], "caution": "Some of these results are doubtful; see the notes after them.", "this_stack": {"electron_barrier_ev": 2.138, "hole_barrier_ev": 3.522, "r2scan_gap_at_one_k_point_ev": 0.628}, "mean_of_all_stacks": {"electron_barrier_ev": 1.907, "hole_barrier_ev": 3.753, "percent_with_a_gap": 80.0}, "partly_crystallised": false, "strongest_bragg_peak_of_the_cations": 0.228, "mean_atom_of_the_channel_faces": {"bonds_to_insulator_anions": 2.125, "bonds_to_insulator_cations": 0.0, "bonds_along_the_face": 0.0, "share_with_under_four_bonds": 0.0}, "largest_force_left_ev_angstrom": 0.154, "quench_ps": 13.8, "structure_from_learned_potential": {"lattice_angstrom": [[11.592, 0.0, 0.0], [0.0, 11.592, 0.0], [0.0, 0.0, 33.414]], "sites_fractional": [["Ge", 0.9392, 0.9815, 0.4445], ["Ge", 0.2251, 0.2709, 0.4449], ["Ge", 0.981, 0.56, 0.4562], ["Ge", 0.2018, 0.7559, 0.4442], ["Ge", 0.525, 0.0303, 0.4342], ["Ge", 0.7277, 0.2513, 0.4297], ["Ge", 0.4542, 0.4653, 0.4414], ["Ge", 0.7472, 0.767, 0.4246], ["Ge", 0.1053, 0.3945, 0.3942], ["Sn", 0.3477, 0.1277, 0.3976], ["Ge", 0.0967, 0.8813, 0.3933], ["Sn", 0.3641, 0.6395, 0.4004], ["Ge", 0.5982, 0.3764, 0.3917], ["Sn", 0.8825, 0.1317, 0.389], ["Ge", 0.6203, 0.8921, 0.3863], ["Sn", 0.8736, 0.6079, 0.3892], ["Ge", 0.0144, 0.2614, 0.3463], ["Ge", 0.2376, 0.9875, 0.3493], ["Ge", 0.0017, 0.7484, 0.3467], ["Ge", 0.2477, 0.4999, 0.3502], ["Ge", 0.4897, 0.2437, 0.3483], ["Ge", 0.7515, 0.0026, 0.3447], ["Ge", 0.4988, 0.7534, 0.3492], ["Ge", 0.7335, 0.4845, 0.3473], ["Ge", 0.125, 0.125, 0.305], ["Ge", 0.375, 0.375, 0.305], ["Ge", 0.125, 0.625, 0.305], ["Ge", 0.375, 0.875, 0.305], ["Ge", 0.625, 0.125, 0.305], ["Ge", 0.875, 0.375, 0.305], ["Ge", 0.625, 0.625, 0.305], ["Ge", 0.875, 0.875, 0.305], ["Ge", 0.0041, 0.9959, 0.2631], ["Ge", 0.2459, 0.2541, 0.2631], ["Ge", 0.0041, 0.4959, 0.2631], ["Ge", 0.2459, 0.7541, 0.2631], ["Ge", 0.5041, 0.9959, 0.2631], ["Ge", 0.7459, 0.2541, 0.2631], ["Ge", 0.5041, 0.4959, 0.2631], ["Ge", 0.7459, 0.7541, 0.2631], ["Ge", 0.125, 0.375, 0.2183], ["Sn", 0.375, 0.125, 0.2183], ["Ge", 0.125, 0.875, 0.2183], ["Sn", 0.375, 0.625, 0.2183], ["Ge", 0.625, 0.375, 0.2183], ["Sn", 0.875, 0.125, 0.2183], ["Ge", 0.625, 0.875, 0.2183], ["Sn", 0.875, 0.625, 0.2183], ["Ge", 0.0041, 0.2541, 0.1735], ["Ge", 0.2459, 0.9959, 0.1735], ["Ge", 0.0041, 0.7541, 0.1735], ["Ge", 0.2459, 0.4959, 0.1735], ["Ge", 0.5041, 0.2541, 0.1735], ["Ge", 0.7459, 0.9959, 0.1735], ["Ge", 0.5041, 0.7541, 0.1735], ["Ge", 0.7459, 0.4959, 0.1735], ["Ge", 0.125, 0.125, 0.1315], ["Ge", 0.375, 0.375, 0.1315], ["Ge", 0.125, 0.625, 0.1315], ["Ge", 0.375, 0.875, 0.1315], ["Ge", 0.625, 0.125, 0.1315], ["Ge", 0.875, 0.375, 0.1315], ["Ge", 0.625, 0.625, 0.1315], ["Ge", 0.875, 0.875, 0.1315], ["Ge", 0.0065, 0.9908, 0.088], ["Ge", 0.244, 0.2594, 0.0888], ["Ge", 0.0027, 0.5007, 0.0893], ["Ge", 0.2569, 0.739, 0.09], ["Ge", 0.507, 0.9976, 0.0876], ["Ge", 0.7546, 0.2462, 0.0904], ["Ge", 0.5081, 0.4938, 0.0881], ["Ge", 0.7422, 0.7595, 0.0856], ["Ge", 0.1312, 0.3893, 0.0441], ["Sn", 0.3755, 0.1322, 0.0455], ["Ge", 0.1262, 0.8524, 0.0493], ["Sn", 0.3856, 0.6195, 0.0385], ["Ge", 0.6407, 0.3737, 0.0482], ["Sn", 0.8835, 0.1253, 0.0413], ["Ge", 0.6313, 0.8889, 0.0367], ["Sn", 0.8696, 0.6214, 0.0428], ["Ge", 0.9964, 0.2855, 0.0014], ["Ge", 0.2615, 0.9666, 0.0117], ["Ge", 0.028, 0.7233, 0.9983], ["Ge", 0.2307, 0.5175, 0.9902], ["Ge", 0.5286, 0.2446, 0.0041], ["Ge", 0.7354, 0.0424, 0.9871], ["Ge", 0.4762, 0.7892, 0.9952], ["Ge", 0.7752, 0.4622, 0.9933], ["O", 0.5446, 0.9754, 0.484], ["Ta", 0.9557, 0.63, 0.757], ["O", 0.175, 0.3515, 0.7706], ["O", 0.4283, 0.3201, 0.8849], ["Ta", 0.81, 0.7592, 0.5116], ["O", 0.0053, 0.9819, 0.8167], ["Ta", 0.7219, 0.09, 0.8842], ["O", 0.0625, 0.7421, 0.6511], ["O", 0.5427, 0.1266, 0.7442], ["Ta", 0.1659, 0.5012, 0.5148], ["O", 0.072, 0.2274, 0.9605], ["Ta", 0.3008, 0.9147, 0.7567], ["O", 0.6274, 0.1463, 0.4519], ["O", 0.0508, 0.2351, 0.6062], ["O", 0.4413, 0.9427, 0.7859], ["O", 0.8934, 0.6274, 0.4934], ["Ta", 0.8224, 0.279, 0.5284], ["O", 0.9276, 0.6104, 0.5938], ["O", 0.758, 0.5883, 0.9596], ["Ta", 0.183, 0.7396, 0.6874], ["O", 0.3884, 0.583, 0.8536], ["Ta", 0.1241, 0.0999, 0.9294], ["O", 0.1325, 0.6293, 0.9761], ["O", 0.8924, 0.7582, 0.787], ["O", 0.4135, 0.5801, 0.5879], ["Ta", 0.7709, 0.5512, 0.584], ["Ta", 0.9632, 0.2621, 0.652], ["Ta", 0.133, 0.209, 0.5495], ["O", 0.4932, 0.8006, 0.8505], ["O", 0.7498, 0.2198, 0.7727], ["O", 0.0184, 0.3151, 0.8318], ["O", 0.6913, 0.9015, 0.8119], ["O", 0.3211, 0.2132, 0.7175], ["O", 0.1839, 0.8811, 0.7118], ["O", 0.8238, 0.056, 0.4762], ["Ta", 0.865, 0.1422, 0.7479], ["O", 0.8662, 0.8434, 0.4512], ["O", 0.0959, 0.7509, 0.861], ["O", 0.7046, 0.1684, 0.5397], ["O", 0.2166, 0.055, 0.7606], ["O", 0.361, 0.884, 0.9832], ["Ta", 0.3265, 0.4594, 0.8881], ["O", 0.7074, 0.4518, 0.8865], ["O", 0.6168, 0.1121, 0.8287], ["O", 0.839, 0.0922, 0.8435], ["O", 0.567, 0.2735, 0.6092], ["O", 0.0883, 0.2279, 0.6939], ["Ta", 0.5386, 0.9473, 0.8327], ["O", 0.3341, 0.7415, 0.7357], ["O", 0.8117, 0.238, 0.6255], ["O", 0.2608, 0.1529, 0.9088], ["O", 0.2567, 0.8128, 0.8044], ["Ta", 0.4498, 0.1219, 0.6943], ["O", 0.1012, 0.668, 0.7365], ["O", 0.8709, 0.1693, 0.6932], ["O", 0.3165, 0.7455, 0.8919], ["O", 0.4335, 0.3473, 0.5534], ["O", 0.7442, 0.5484, 0.6377], ["Ta", 0.6885, 0.0382, 0.5041], ["Ta", 0.3432, 0.5614, 0.6377], ["O", 0.8667, 0.8693, 0.8685], ["Ta", 0.4696, 0.4945, 0.5406], ["O", 0.1807, 0.2211, 0.4932], ["Ta", 0.2409, 0.697, 0.8447], ["O", 0.6858, 0.3777, 0.9606], ["O", 0.0099, 0.1761, 0.7707], ["O", 0.9631, 0.2141, 0.531], ["O", 0.731, 0.9076, 0.5299], ["Ta", 0.3006, 0.5888, 0.746], ["O", 0.4142, 0.0481, 0.8571], ["O", 0.6462, 0.2287, 0.8964], ["O", 0.2411, 0.5584, 0.6943], ["O", 0.6705, 0.5581, 0.717], ["O", 0.0974, 0.616, 0.5416], ["O", 0.4344, 0.5086, 0.7476], ["O", 0.9352, 0.4149, 0.6629], ["O", 0.0775, 0.9477, 0.9068], ["O", 0.1341, 0.8118, 0.5756], ["O", 0.1552, 0.3802, 0.55], ["O", 0.3231, 0.5444, 0.5148], ["O", 0.0138, 0.5457, 0.8028], ["O", 0.4769, 0.3124, 0.9604], ["O", 0.012, 0.153, 0.8899], ["Ta", 0.3355, 0.1871, 0.8553], ["O", 0.2674, 0.466, 0.9406], ["Ta", 0.8552, 0.9036, 0.8107], ["O", 0.4716, 0.5253, 0.6708], ["O", 0.8446, 0.9882, 0.7588], ["Ta", 0.5562, 0.4408, 0.7133], ["O", 0.2354, 0.5721, 0.7972], ["O", 0.621, 0.9683, 0.8858], ["O", 0.4884, 0.5175, 0.9127], ["O", 0.3388, 0.3711, 0.4581], ["O", 0.3901, 0.9809, 0.7108], ["O", 0.2802, 0.1947, 0.5738], ["O", 0.6886, 0.7336, 0.4724], ["Ta", 0.0216, 0.1383, 0.8351], ["O", 0.1281, 0.6221, 0.4596], ["Ta", 0.1217, 0.4313, 0.8199], ["O", 0.9097, 0.3967, 0.9798], ["O", 0.4228, 0.2332, 0.8089], ["Ta", 0.0767, 0.6708, 0.5978], ["O", 0.9079, 0.651, 0.8912], ["O", 0.787, 0.0545, 0.9358], ["O", 0.124, 0.0422, 0.5499], ["O", 0.1808, 0.5619, 0.6151], ["O", 0.6107, 0.1011, 0.6694], ["O", 0.1778, 0.537, 0.8667], ["O", 0.9724, 0.7909, 0.9548], ["Ta", 0.4806, 0.689, 0.8932], ["O", 0.2495, 0.3502, 0.8513], ["O", 0.1643, 0.0191, 0.9761], ["O", 0.6216, 0.5087, 0.5627], ["O", 0.6494, 0.6876, 0.8848], ["O", 0.1863, 0.1415, 0.8329], ["O", 0.9511, 0.8333, 0.5289], ["O", 0.051, 0.9812, 0.4785], ["Ta", 0.5795, 0.3656, 0.9184], ["Ta", 0.8144, 0.5178, 0.6926], ["Ta", 0.101, 0.8962, 0.5266], ["Ta", 0.1755, 0.2095, 0.7406], ["O", 0.3924, 0.1375, 0.6408], ["O", 0.3082, 0.7233, 0.6509], ["O", 0.7119, 0.3666, 0.6885], ["O", 0.5036, 0.7452, 0.945], ["O", 0.6114, 0.1301, 0.9826], ["O", 0.3271, 0.3871, 0.6306], ["O", 0.7856, 0.3158, 0.4756], ["O", 0.5153, 0.2949, 0.6865], ["O", 0.2128, 0.8215, 0.4927], ["O", 0.882, 0.6627, 0.7045], ["O", 0.8303, 0.4105, 0.5597], ["O", 0.5843, 0.367, 0.7641], ["O", 0.8913, 0.4803, 0.7425], ["O", 0.7464, 0.6946, 0.5574], ["Ta", 0.5759, 0.2172, 0.7863], ["Ta", 0.7644, 0.5927, 0.9039], ["Ta", 0.9905, 0.8116, 0.8983], ["O", 0.5306, 0.488, 0.4866], ["Ta", 0.6642, 0.2432, 0.6521], ["Ta", 0.3947, 0.2661, 0.6053], ["O", 0.0374, 0.439, 0.482]]}, "structure_after_r2scan": {"lattice_angstrom": [[11.592, 0.0, 0.0], [0.0, 11.592, 0.0], [0.0, 0.0, 33.414]], "sites_fractional": [["Ge", 0.9753, 0.9773, 0.4327], ["Ge", 0.2168, 0.289, 0.441], ["Ge", 0.9884, 0.577, 0.4599], ["Ge", 0.2143, 0.7632, 0.4391], ["Ge", 0.5271, 0.0432, 0.4371], ["Ge", 0.7284, 0.2695, 0.4286], ["Ge", 0.4514, 0.4769, 0.4397], ["Ge", 0.7508, 0.7863, 0.4276], ["Ge", 0.0929, 0.405, 0.3911], ["Sn", 0.3509, 0.1398, 0.3993], ["Ge", 0.107, 0.8734, 0.3883], ["Sn", 0.3696, 0.6472, 0.3969], ["Ge", 0.5914, 0.3806, 0.3899], ["Sn", 0.8794, 0.142, 0.3916], ["Ge", 0.6199, 0.9037, 0.3881], ["Sn", 0.87, 0.6178, 0.3942], ["Ge", 0.0136, 0.261, 0.3452], ["Ge", 0.2432, 0.996, 0.349], ["Ge", 0.9969, 0.7442, 0.3457], ["Ge", 0.2473, 0.4991, 0.3494], ["Ge", 0.4915, 0.2434, 0.3468], ["Ge", 0.7549, 0.0076, 0.3454], ["Ge", 0.5068, 0.7607, 0.348], ["Ge", 0.7367, 0.4909, 0.3484], ["Ge", 0.125, 0.125, 0.305], ["Ge", 0.375, 0.375, 0.305], ["Ge", 0.125, 0.625, 0.305], ["Ge", 0.375, 0.875, 0.305], ["Ge", 0.625, 0.125, 0.305], ["Ge", 0.875, 0.375, 0.305], ["Ge", 0.625, 0.625, 0.305], ["Ge", 0.875, 0.875, 0.305], ["Ge", 0.0041, 0.9959, 0.2631], ["Ge", 0.2459, 0.2541, 0.2631], ["Ge", 0.0041, 0.4959, 0.2631], ["Ge", 0.2459, 0.7541, 0.2631], ["Ge", 0.5041, 0.9959, 0.2631], ["Ge", 0.7459, 0.2541, 0.2631], ["Ge", 0.5041, 0.4959, 0.2631], ["Ge", 0.7459, 0.7541, 0.2631], ["Ge", 0.125, 0.375, 0.2183], ["Sn", 0.375, 0.125, 0.2183], ["Ge", 0.125, 0.875, 0.2183], ["Sn", 0.375, 0.625, 0.2183], ["Ge", 0.625, 0.375, 0.2183], ["Sn", 0.875, 0.125, 0.2183], ["Ge", 0.625, 0.875, 0.2183], ["Sn", 0.875, 0.625, 0.2183], ["Ge", 0.0041, 0.2541, 0.1735], ["Ge", 0.2459, 0.9959, 0.1735], ["Ge", 0.0041, 0.7541, 0.1735], ["Ge", 0.2459, 0.4959, 0.1735], ["Ge", 0.5041, 0.2541, 0.1735], ["Ge", 0.7459, 0.9959, 0.1735], ["Ge", 0.5041, 0.7541, 0.1735], ["Ge", 0.7459, 0.4959, 0.1735], ["Ge", 0.125, 0.125, 0.1315], ["Ge", 0.375, 0.375, 0.1315], ["Ge", 0.125, 0.625, 0.1315], ["Ge", 0.375, 0.875, 0.1315], ["Ge", 0.625, 0.125, 0.1315], ["Ge", 0.875, 0.375, 0.1315], ["Ge", 0.625, 0.625, 0.1315], ["Ge", 0.875, 0.875, 0.1315], ["Ge", 0.0061, 0.9903, 0.0888], ["Ge", 0.2424, 0.26, 0.0895], ["Ge", 0.0027, 0.5019, 0.0893], ["Ge", 0.2537, 0.7405, 0.0894], ["Ge", 0.5062, 0.9978, 0.0878], ["Ge", 0.7512, 0.2475, 0.0914], ["Ge", 0.5078, 0.4927, 0.089], ["Ge", 0.7452, 0.7577, 0.0862], ["Ge", 0.1279, 0.3872, 0.0442], ["Sn", 0.3718, 0.1326, 0.0459], ["Ge", 0.1242, 0.8566, 0.0483], ["Sn", 0.3822, 0.6143, 0.0389], ["Ge", 0.64, 0.375, 0.0489], ["Sn", 0.8794, 0.1239, 0.0434], ["Ge", 0.6327, 0.8861, 0.0382], ["Sn", 0.8714, 0.6223, 0.0417], ["Ge", 0.9917, 0.2796, 0.0042], ["Ge", 0.2651, 0.9657, 0.012], ["Ge", 0.0251, 0.7289, 0.9979], ["Ge", 0.2241, 0.5177, 0.9915], ["Ge", 0.5247, 0.2466, 0.0069], ["Ge", 0.7299, 0.0443, 0.9911], ["Ge", 0.4826, 0.781, 0.9991], ["Ge", 0.7753, 0.4631, 0.9957], ["O", 0.5517, 0.997, 0.487], ["Ta", 0.9736, 0.6311, 0.7512], ["O", 0.1847, 0.3544, 0.768], ["O", 0.421, 0.3267, 0.8872], ["Ta", 0.8247, 0.791, 0.5138], ["O", 0.9838, 0.0026, 0.8158], ["Ta", 0.7227, 0.1017, 0.8881], ["O", 0.0915, 0.7483, 0.6441], ["O", 0.5454, 0.1358, 0.7476], ["Ta", 0.2027, 0.5067, 0.506], ["O", 0.0684, 0.2051, 0.9662], ["Ta", 0.3152, 0.9145, 0.7548], ["O", 0.6334, 0.1607, 0.4519], ["O", 0.0753, 0.2439, 0.6038], ["O", 0.4511, 0.9406, 0.7858], ["O", 0.9067, 0.6502, 0.4971], ["Ta", 0.8399, 0.2846, 0.5196], ["O", 0.9612, 0.6137, 0.5873], ["O", 0.7657, 0.5868, 0.9585], ["Ta", 0.2037, 0.7381, 0.6826], ["O", 0.3886, 0.5907, 0.8556], ["Ta", 0.127, 0.097, 0.929], ["O", 0.1293, 0.6312, 0.9779], ["O", 0.9022, 0.7556, 0.7814], ["O", 0.451, 0.5887, 0.5881], ["Ta", 0.8042, 0.5648, 0.5765], ["Ta", 0.981, 0.2623, 0.6483], ["Ta", 0.1523, 0.2233, 0.5457], ["O", 0.5001, 0.8092, 0.8525], ["O", 0.7641, 0.2072, 0.7723], ["O", 0.0177, 0.3288, 0.827], ["O", 0.6964, 0.9084, 0.8075], ["O", 0.3305, 0.2133, 0.7171], ["O", 0.2035, 0.8765, 0.7092], ["O", 0.8323, 0.1257, 0.4845], ["Ta", 0.8769, 0.1379, 0.7441], ["O", 0.8667, 0.875, 0.4518], ["O", 0.0989, 0.7605, 0.8614], ["O", 0.7065, 0.2016, 0.5407], ["O", 0.2265, 0.0522, 0.7585], ["O", 0.3728, 0.881, 0.9895], ["Ta", 0.3219, 0.465, 0.8893], ["O", 0.6982, 0.4498, 0.8881], ["O", 0.6296, 0.119, 0.8308], ["O", 0.8505, 0.1385, 0.8555], ["O", 0.5891, 0.2708, 0.6119], ["O", 0.0972, 0.2197, 0.6925], ["Ta", 0.5469, 0.9541, 0.8333], ["O", 0.3569, 0.7405, 0.7368], ["O", 0.8325, 0.2354, 0.6216], ["O", 0.265, 0.1523, 0.907], ["O", 0.2607, 0.8148, 0.8029], ["Ta", 0.4656, 0.1276, 0.6944], ["O", 0.1219, 0.6656, 0.7321], ["O", 0.8709, 0.1779, 0.6901], ["O", 0.317, 0.7575, 0.8907], ["O", 0.4682, 0.3621, 0.5547], ["O", 0.7737, 0.5465, 0.6301], ["Ta", 0.6957, 0.0727, 0.5057], ["Ta", 0.3735, 0.5687, 0.6358], ["O", 0.865, 0.868, 0.8624], ["Ta", 0.4985, 0.5082, 0.5378], ["O", 0.1937, 0.2257, 0.4892], ["Ta", 0.2437, 0.703, 0.844], ["O", 0.6734, 0.3879, 0.9636], ["O", 0.0192, 0.1782, 0.7681], ["O", 0.9891, 0.2393, 0.5304], ["O", 0.7521, 0.9399, 0.5289], ["Ta", 0.3168, 0.5894, 0.7442], ["O", 0.4199, 0.0538, 0.8546], ["O", 0.632, 0.2279, 0.9022], ["O", 0.2634, 0.5624, 0.691], ["O", 0.6943, 0.5612, 0.7136], ["O", 0.133, 0.6218, 0.5348], ["O", 0.4488, 0.5049, 0.7463], ["O", 0.956, 0.4144, 0.6593], ["O", 0.0543, 0.9611, 0.905], ["O", 0.1641, 0.823, 0.5686], ["O", 0.1923, 0.3913, 0.5433], ["O", 0.3554, 0.5678, 0.5141], ["O", 0.0271, 0.555, 0.799], ["O", 0.4679, 0.3134, 0.9635], ["O", 0.0431, 0.1843, 0.8884], ["Ta", 0.3333, 0.1903, 0.8546], ["O", 0.2577, 0.4674, 0.9411], ["Ta", 0.8574, 0.8981, 0.804], ["O", 0.4971, 0.5284, 0.6705], ["O", 0.854, 0.9814, 0.7519], ["Ta", 0.5774, 0.4431, 0.7132], ["O", 0.2492, 0.5741, 0.7955], ["O", 0.6337, 0.9686, 0.8847], ["O", 0.4797, 0.5224, 0.9153], ["O", 0.3081, 0.4136, 0.4581], ["O", 0.406, 0.985, 0.7104], ["O", 0.3033, 0.2083, 0.5713], ["O", 0.7006, 0.754, 0.4766], ["Ta", 0.0156, 0.159, 0.8353], ["O", 0.1387, 0.6341, 0.4553], ["Ta", 0.132, 0.4372, 0.816], ["O", 0.8991, 0.3801, 0.98], ["O", 0.4373, 0.2463, 0.8116], ["Ta", 0.1104, 0.6791, 0.5888], ["O", 0.905, 0.6541, 0.889], ["O", 0.7818, 0.0584, 0.9401], ["O", 0.1503, 0.0562, 0.5459], ["O", 0.2158, 0.5765, 0.6097], ["O", 0.6265, 0.1024, 0.6722], ["O", 0.1782, 0.5441, 0.8645], ["O", 0.9719, 0.7915, 0.9528], ["Ta", 0.4797, 0.696, 0.8947], ["O", 0.25, 0.3566, 0.8502], ["O", 0.1886, 0.0004, 0.9686], ["O", 0.6523, 0.541, 0.5519], ["O", 0.6473, 0.6863, 0.8873], ["O", 0.1893, 0.1505, 0.8294], ["O", 0.9736, 0.8539, 0.5278], ["O", 0.0629, 0.9975, 0.4744], ["Ta", 0.5695, 0.3698, 0.9217], ["Ta", 0.8333, 0.5228, 0.6861], ["Ta", 0.1231, 0.914, 0.521], ["Ta", 0.1842, 0.2077, 0.7396], ["O", 0.4098, 0.1493, 0.6412], ["O", 0.3396, 0.7291, 0.6508], ["O", 0.7298, 0.3731, 0.6848], ["O", 0.5019, 0.7454, 0.9471], ["O", 0.606, 0.1302, 0.9862], ["O", 0.3493, 0.3958, 0.6296], ["O", 0.7961, 0.3477, 0.4695], ["O", 0.5357, 0.2968, 0.6895], ["O", 0.2309, 0.8387, 0.4855], ["O", 0.9017, 0.6667, 0.6984], ["O", 0.8437, 0.4193, 0.5515], ["O", 0.6116, 0.3733, 0.7651], ["O", 0.9143, 0.4829, 0.7357], ["O", 0.7764, 0.7239, 0.5612], ["Ta", 0.5873, 0.2262, 0.7886], ["Ta", 0.764, 0.5896, 0.9035], ["Ta", 0.9831, 0.8128, 0.8958], ["O", 0.5407, 0.4766, 0.482], ["Ta", 0.6911, 0.2394, 0.6526], ["Ta", 0.4161, 0.2752, 0.6038], ["O", 0.0532, 0.4528, 0.4808]]}, "definitions": "The barrier for holes is the channel's valence edge less the insulator's, and that for electrons is the insulator's conduction edge less the channel's. By our own rule, the glass's valence edge passes over one filled level for every 20 anions, which in oxides usually puts it 0.2 to 0.7 eV under the highest, and with nitrogen can put it further. Its conduction edge passes over up to as many empty levels that are spread over fewer than ten atoms.", "notes_on_the_results": {"caveats": ["The channel has next to no gap in this calculation, and any that the real one has would lower the barrier for electrons."]}, "run_times": ["r²SCAN and HSE06 on the channel's crystal in our DFT code (8 atoms): 55 s on 16 vCPUs (Intel Xeon).", "melt, quench and vibrations of the glass with PET-MAD, 6 runs (98 atoms): 900 to 1,981 s each on 4 vCPUs (AMD EPYC, Intel Xeon).", "r²SCAN relaxation of the glass in our DFT code, 6 runs (98 atoms): 135 to 507 s each on 16 vCPUs (AMD EPYC, Intel Xeon).", "levels of the glass in our DFT code, once with HSE06 and twice with dielectric-dependent PBE0, 6 runs (98 atoms): 205 to 414 s each on 16 vCPUs (AMD EPYC).", "melt and quench of the insulator on the channel with PET-MAD, 10 runs (230 atoms): 787 to 1,562 s each on 16 vCPUs (AMD EPYC, Intel Xeon).", "r²SCAN relaxation of the stack in our DFT code, 10 runs (230 atoms): 326 to 1,009 s each on 16 vCPUs (AMD EPYC, Intel Xeon)."]}